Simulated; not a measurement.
{"material": "amorphous Fe₇₃P₁₈Hf₉", "nominal_atomic_percent": {"Fe": 73.0, "Hf": 9.0, "P": 18.0}, "how_its_cells_were_made": "The learned potential PET-OMat-S 1.0 cooled 4 melts of about 100 atoms (starting temperature 1800 to 2200 K) at 20 to 24 K/ps, with its pressure corrected to DFT's, to 45% of their starting temperature, and then to 300 K in a few ps. VASP, in r²SCAN at one k-point, with collinear spin from a ferromagnetic start, then relaxed each glass's atoms and volume at 0 K. So fast a quench leaves more disorder than a real glass has, and the composition may really crystallise or unmix.", "cell": "Number 4 of 4. One cell's values scatter about the glass's.", "atoms_in_the_cell": {"Fe": 73, "Hf": 9, "P": 18}, "structure": {"method": "A learned potential's quench, relaxed in r²SCAN by VASP.", "cubic_cell_side_angstrom": 10.839, "positions_angstrom": {"Fe": [[7.33, 4.02, 6.94], [1.06, 6.11, 5.96], [2.81, 8.2, 4.69], [2.09, 1.12, 4.09], [6.36, 8.06, 7.24], [1.63, 5.81, 8.42], [10.77, 1.85, 5.33], [5.25, 3.82, 3.21], [6.89, 1.91, 8.16], [6.44, 10.4, 1.34], [4.92, 1.43, 1.27], [1.15, 9.72, 2.99], [2.96, 7.77, 8.85], [2.99, 5.43, 4.32], [4.77, 2.52, 9.7], [8.55, 9.56, 10.46], [9.02, 1.08, 9.47], [5.26, 6.97, 9.27], [7.71, 6.26, 8.9], [8.96, 8.11, 8.0], [0.43, 1.14, 7.81], [6.2, 4.26, 9.05], [3.95, 5.03, 8.82], [6.99, 2.43, 10.77], [3.85, 6.78, 6.66], [2.79, 7.43, 2.31], [3.88, 0.32, 5.63], [0.81, 8.17, 7.42], [10.57, 7.46, 9.78], [6.24, 0.25, 9.86], [0.37, 7.77, 1.79], [10.19, 1.11, 2.61], [5.27, 4.51, 0.55], [7.26, 4.59, 4.41], [9.75, 4.69, 5.64], [2.33, 2.94, 8.85], [10.66, 9.81, 9.11], [9.6, 3.78, 3.21], [9.2, 2.26, 7.26], [3.62, 2.99, 4.88], [4.68, 2.85, 7.23], [9.29, 3.12, 0.77], [7.93, 10.29, 8.04], [8.74, 3.8, 9.1], [5.1, 4.7, 5.72], [9.94, 5.79, 7.95], [0.83, 2.78, 0.67], [3.69, 0.25, 10.3], [6.09, 2.27, 5.28], [4.71, 9.44, 8.36], [3.88, 6.71, 0.29], [1.39, 10.29, 5.76], [4.78, 9.01, 0.05], [6.26, 10.76, 4.11], [2.23, 1.95, 6.54], [10.59, 10.49, 0.7], [2.78, 4.45, 6.71], [6.05, 0.01, 6.72], [7.34, 4.69, 2.11], [8.08, 0.68, 5.57], [9.99, 10.29, 6.83], [2.24, 10.48, 8.21], [0.24, 4.75, 10.1], [3.02, 3.05, 2.42], [2.74, 4.52, 10.81], [10.79, 8.5, 4.72], [1.23, 0.87, 10.09], [1.21, 3.85, 4.86], [0.47, 3.74, 7.35], [1.92, 0.74, 1.62], [5.11, 8.96, 5.33], [9.4, 5.56, 0.8], [7.71, 6.3, 6.16]], "Hf": [[7.98, 8.91, 5.42], [9.08, 6.52, 3.45], [0.99, 5.07, 2.1], [7.36, 2.03, 2.82], [6.76, 7.28, 0.87], [8.9, 9.64, 2.59], [2.02, 9.16, 0.2], [3.98, 9.84, 2.72], [5.38, 6.59, 3.85]], "P": [[3.09, 8.98, 6.74], [9.25, 7.8, 0.85], [6.54, 8.73, 3.1], [10.7, 2.66, 9.4], [6.76, 8.68, 9.44], [9.8, 7.09, 6.06], [4.25, 0.86, 8.11], [7.51, 4.77, 10.76], [2.99, 2.25, 0.26], [8.46, 0.74, 0.87], [1.57, 6.59, 10.81], [5.87, 5.84, 7.42], [10.17, 10.63, 4.55], [1.14, 6.95, 3.79], [0.8, 2.67, 2.98], [3.75, 5.26, 2.13], [8.49, 2.85, 5.12], [4.6, 1.44, 3.55]]}}, "density": {"method": "The volume that VASP's r²SCAN gave after the learned potential's quench.", "known_error": "Against 31 measured amorphous metals it was 3% high on average, and its root-mean-square error in a change was 9%.", "g_per_cm3": 8.14}}